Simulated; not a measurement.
{"formula": "(NO2)OsF6", "space_group": "Cmmm", "property": "magnetic ground state among collinear orders", "method": {"name": "r²SCAN+rVV10", "program": "dft", "known_error": "On insulators without a U in our tests, it told rightly whether a magnet has a net moment or is an antiferromagnet in 124 of 135, missed measured ordered moments by 0.4 μB on average, and gave an order to 9 of 22 that really have none. Its competing phases and elements may have used any of our builds. Put on one zero, their energies agreed within 0.13 meV per atom in nine of ten, but about one magnetic run in fifty ended in another state."}, "notes": ["The moments are spins alone, and a site's is that within a sphere whose radius is about 0.4 of its atom's shortest bond. That holds only a third to three quarters of a 4d or 5d ion's spin.", "A label such as F1 counts that element's sites, in the structure's order.", "The values with spin–orbit coupling rest on a further run, with no atom moved and the spins started along c. All the others leave it out.", "Without a U, the gap in r²SCAN+rVV10 of a compound with moments on an open d shell can be several times too narrow.", "With spin–orbit coupling a gap in r²SCAN+rVV10 is usually too narrow, so it needn't be nearer the real one than the gap without.", "The magnetic orders were compared without spin–orbit coupling, which is strong on Os, and can change which is lowest."], "caution": "Some of these results are doubtful; see the notes after them.", "structure": {"cell": {"a": 6.82, "b": 6.712, "c": 5.515}, "sites": [["Os", "2a", 0, 0, 0], ["N", "2c", 0.5, 0, 0.5], ["O", "4j", 0, 0.3339, 0.5], ["F", "4i", 0, 0.2803, 0], ["F", "8o", 0.192, 0, 0.247]], "relaxed_in": "r²SCAN+rVV10", "starting_structure": "a calculated one, made by putting other elements into a structure from the Materials Project or the Crystallography Open Database and relaxing it with the learned potential PET-OMat"}, "values": {"magnetic_order": "antiferromagnetic", "kind_of_order_is_decided_in_this_method": true, "net_moment_μB_per_formula_unit": 0.0, "site_moments_μB": {"Os": [1.4, -1.4], "F1": [0.13, -0.13], "F2": [0.11, -0.11]}, "with_spin_orbit": {"sizes_of_spin_moments_μB": {"Os": 1.36}}, "without_it_on_the_same_k_points": {"sizes_of_spin_moments_μB": {"Os": 1.4}}, "list_of_orders": [{"order": "the ground state's order (spins opposed in all of the Os–Os pairs at 4.78 Å, all at 5.52 Å and none at 6.71 Å)", "energy_meV_per_magnetic_atom": -3.2}, {"order": "spins opposed in half of the Os–Os pairs at 4.78 Å, all at 5.52 Å and all at 6.71 Å", "energy_meV_per_magnetic_atom": -2.7}, {"order": "spins opposed in half of the Os–Os pairs at 4.78 Å, all at 5.52 Å and none at 6.71 Å", "energy_meV_per_magnetic_atom": -2.5}, {"order": "spins opposed in none of the Os–Os pairs at 4.78 Å, all at 5.52 Å and none at 6.71 Å", "energy_meV_per_magnetic_atom": -1.9}, {"order": "parallel spins", "energy_meV_per_magnetic_atom": 0}]}, "ground_state": {"method": "r²SCAN+rVV10", "program": "dft", "energy_above_hull_meV_per_atom": 0}, "notes_on_the_results": {"notes": ["By their coarse meshes of k-points, the list's energies can be several meV off.", "Spins are opposed in all of the Os–Os pairs at 4.78 Å and in all at 5.52 Å.", "This is the lowest state found from 12 collinear starts. The list's distances and energies, per Os, are from rougher runs with fewer k-points, on the structure relaxed from parallel spins. With the two compared states relaxed and with the full k-points, this state lies 3.1 meV per Os below parallel spins. The list leaves out further states, from −1.3 up."]}}